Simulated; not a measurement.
{"step": "Hf(CH3)* → Hf(CH2)* + H*", "face": "HfSi(210)", "about": "Part of a network of reactions for the thermal atomic layer deposition of HfSi on itself. The slab was cut from the crystal at rev-vdW-DF2's lattice (a = 6.878, b = 3.778, c = 5.234 Å), and is 6.0 Å thick, with its lowest 42% of atoms held and Si outermost. In rev-vdW-DF2 it had the lowest surface energy of 39 endings of 9 low-index faces that aren't polar, each in its smallest cell, at chemical potentials midway between those of the film's equilibria with its two neighbouring solids. In rev-vdW-DF2's tests of this slab with Cl, CO and an adatom, a finer k-mesh than the energies' moved an energy of adsorption by up to 0.004 eV (0.2%), a wider cell (where the site was the same) by 0.009 eV (0.5%), and more held layers by 0.07 eV (4.1%), where the percentages are of those energies' mean size.", "method": "Plane-wave PAW DFT in our DFT code. rev-vdW-DF2 made the structures and vibrations, from starts that learned potentials proposed, and r²SCAN+rVV10, optB88-vdW and RPBE are single points on those structures. optB88-vdW is close kin to rev-vdW-DF2, so their agreement shows little, and RPBE has no dispersion, so it binds large fragments too weakly. A star marks what is adsorbed. Each fragment is alone in its cell on a clean face, where a film that grows is crowded and rough. Energies are electronic, with no zero-point energy unless they say so. The slab is Hf24Si24, with its lowest 20 atoms held, in a cell of 1.07 nm² by 22.5 Å, with a dipole correction. Its k-mesh is 2×2 shifted for structures and 3×3 for energies, which are extrapolated from a Gaussian smearing of 0.2 eV. Each energy had a search for lower electronic states. rev-vdW-DF2's also tested for a magnet, and the other methods have spin only where it found one. Wavenumbers are with the slab held still, so by the reduced mass the stretch of a bond to one of its atoms is too low, by up to about half where that atom is much the lighter. Reactants and products are each at their lowest found, and apart, from runs that aren't among those timed here. Atoms count as bonded within 1.22 times the sum of their covalent radii plus 0.1 Å, and hollows of different stacking aren't told apart.", "search": "The learned potential PET-MAD began 18 scans and 40 guesses with the bonds half made, and refined the lowest, which it also tried at 24 other places. Another learned potential climbed from 32 copies of the lowest tops. DFT tried 4 of the lowest paths, and a lower one may exist. Moves between sites and conformers are taken to be faster than the step. One calculator jumped between all these structures, which is the likely cause of any warning on its trajectory's energy.", "known_errors": ["Against 15 barriers of small molecules on Ru, Rh, Ir and NiAl, derived from measurements (three are those of functionals that match molecular beams, one of them RPBE), the mean absolute error was 0.41 eV (46% of the mean size) in rev-vdW-DF2, 0.50 (55%) in r²SCAN+rVV10, 0.35 (39%) in optB88-vdW and 0.16 (18%) in RPBE. On average rev-vdW-DF2 put the 7 from the gas 0.56 eV (77%) too low, the 5 splittings on the surface 0.29 eV (31%) too low and the 3 recombinations 0.28 eV (22%) too high. In rev-vdW-DF2, 29 differences between them of over 0.2 eV (0.87 on average) were 58% off, and 86% had the right sign. So rev-vdW-DF2 missed our pass mark (0.2 eV and 25%, with differences under 50% off and 85% right in sign). RPBE met it. Trends between faces are barely tested. No measured case had a halogen, a precursor or a large ligand, or was on Mo or a silicide.", "In all 26 whole reactions that were checked against tabulated enthalpies (of metal halides, carbonyls and RuO₄), all four methods put the way from the gaseous precursor to the film too far uphill, by a mean 1.6 to 1.9 eV a molecule (47% to 57% of the mean size). Their spread doesn't show this error, and how it's shared among the steps is unknown.", "A random 162 steps were searched again on PET-MAD alone, about three times as hard and from another seed. In rev-vdW-DF2 its top was over 0.1 eV lower (about 14% of a typical barrier) in 24, and that much higher in 11. Only 10 of the lower ones were converged saddles that lead to the products, and those were at most 0.5 eV lower.", "As a test of the program alone, VASP made r²SCAN+rVV10 single points on the same structures for 1099 steps of smaller fragments without spin. Its barriers differed from our DFT code's by a mean 0.004 eV (0.6% of their mean size), and by at most 0.03."], "outcome": "The top is a saddle that was converged on DFT's forces, with a negative curvature along its mode. DFT relaxations from its two sides gave the structures before and after it. Those could stop at 0.05 eV/Å, so either may be a shelf and no true minimum.", "top_above_the_reactants_eV": {"rev-vdW-DF2": 1.04, "r²SCAN+rVV10": 1.1, "optB88-vdW": 1.06, "RPBE": 1.08, "range": "0.06 eV, 6% of their mean size (0.06 eV without RPBE)"}, "reaction_energy_eV": {"rev-vdW-DF2": 0.52, "r²SCAN+rVV10": 0.56, "optB88-vdW": 0.51, "RPBE": 0.59, "range": "0.08 eV, 15% of their mean size (0.05 eV without RPBE)", "signs": "agree"}, "rates": {"about": "By transition-state theory, at kT/h over the highest in free energy of the top and the two sides, with no tunnelling, diffusion or count of equivalent paths. Where two fragments meet, a constant is per site, and is to be multiplied by both coverages. The adsorbate's atoms vibrate harmonically on a rigid slab, with imaginary modes and those under 50 cm⁻¹ raised to that, which understates the entropy of what is loosely bound.", "°C": [200, 300, 400], "forward": {"rev-vdW-DF2_zero_point_change_to_the_top_eV": -0.16, "rev-vdW-DF2_prefactor_over_the_top_at_300_°C_per_s": "4.5e+12", "log10_rate_constant_per_s": {"rev-vdW-DF2": [3.3, 5.0, 6.2], "r²SCAN+rVV10": [2.7, 4.5, 5.7], "optB88-vdW": [3.1, 4.8, 6.0], "RPBE": [2.9, 4.6, 5.9], "range": [0.6, 0.5, 0.5], "range_without_RPBE": [0.6, 0.5, 0.5]}}, "backward": {"rev-vdW-DF2_zero_point_change_to_the_top_eV": -0.01, "rev-vdW-DF2_prefactor_over_the_top_at_300_°C_per_s": "4.1e+12", "log10_rate_constant_per_s": {"rev-vdW-DF2": [7.2, 8.2, 8.9], "r²SCAN+rVV10": [7.0, 8.0, 8.7], "optB88-vdW": [6.9, 7.9, 8.6], "RPBE": [7.6, 8.5, 9.1], "range": [0.7, 0.6, 0.5], "range_without_RPBE": [0.3, 0.3, 0.3]}}}, "in_rev-vdW-DF2": {"apart": {"Hf(CH3)*": "Hf to 4 Hf and 2 Si; C to 1 Hf", "Hf(CH2)*": "Hf to 3 Hf and 2 Si; C to 1 Hf", "H*": "H to 2 Hf"}, "along_the_path": {"before": {"eV_against_the_top_on_the_structures_mesh": -1.03, "parting_C2–H4_Å": 1.11, "bonded": "Hf to 4 Hf and 2 Si; C to 1 Hf"}, "top": {"eV_against_the_top_on_the_structures_mesh": 0.0, "parting_C2–H4_Å": 1.75, "bonded": "Hf to 3 Hf and 2 Si; C to 1 Hf; H to 1 Hf and 1 Si"}, "after": {"eV_against_the_top_on_the_structures_mesh": -0.1, "parting_C2–H4_Å": 2.29, "bonded": "Hf to 3 Hf and 2 Si; C to 1 Hf; H to 1 Hf and 1 Si"}}, "at_the_top": {"bonds_to_the_slab_Å": {"Hf1–Si(s)": [2.54, 2.87], "Hf1–Hf(s)": [3.08, 3.15, 3.16], "C2–Hf(s)": [2.35], "H4–Si(s)": [1.76], "H4–Hf(s)": [2.0]}, "own_bonds_Å": {"Hf1–C2": 2.16, "C2–H3": 1.11, "C2–H5": 1.11}, "bader_charge_e": -0.13, "bader_charges_e": {"Hf1": 1.03, "C2": -0.84, "H3": 0.01, "H4": -0.33, "H5": -0.0}, "work_function_eV": {"clean": 4.4, "with_it": 3.86}, "d_band_centre_of_the_bonded_atoms_when_clean_eV": 1.4, "largest_move_of_a_slab_atom_Å": 0.38, "wavenumbers_cm-1": "723i 63 83 140 206 357 362 469 495 721 837 1255 1306 2857 2930", "structure_Å": "Hf1 0.00 0.00 1.40; C2 0.72 -1.95 1.97; H3 1.64 -1.94 2.60; H4 0.52 -3.48 1.14; H5 -0.11 -2.40 2.56; Si(s) -0.35 -0.40 -1.08; Hf(s) 2.03 0.88 -0.83; Hf(s) -0.94 2.27 -0.45; Hf(s) 1.36 -2.31 -0.26; Si(s) -2.56 0.12 0.11; Si(s) -0.23 -4.60 0.00"}}, "run_times": ["a search for a fragment's poses with the learned potential PET-MAD (53 atoms): 221 s on 16 vCPUs (Intel Xeon).", "a search for a step's saddles with the learned potential PET-MAD (53 atoms): 303 s on 16 vCPUs (AMD EPYC).", "rev-vdW-DF2 search for a saddle and its ends in our DFT code, with the learned potential PET-MAD choosing the steps, 2 runs (53 atoms): 321 to 706 s each on 16 vCPUs (AMD EPYC, Intel Xeon).", "rev-vdW-DF2 relaxation of a slab in our DFT code (48 atoms): 69 s on 16 vCPUs (Intel Xeon).", "rev-vdW-DF2 single point on a slab in our DFT code, with a search for lower electronic states, 3 runs (48 to 53 atoms): 25 to 429 s each on 16 vCPUs (Intel Xeon).", "r²SCAN+rVV10 single point on a slab in our DFT code, with a search for lower electronic states, 2 runs (48 to 53 atoms): 90 to 179 s each on 16 vCPUs (AMD EPYC, Intel Xeon).", "optB88-vdW single point on a slab in our DFT code, with a search for lower electronic states, 2 runs (48 to 53 atoms): 50 to 57 s each on 16 vCPUs (AMD EPYC, Intel Xeon).", "RPBE single point on a slab in our DFT code, with a search for lower electronic states, 2 runs (48 to 53 atoms): 24 to 33 s each on 16 vCPUs (AMD EPYC).", "searches for saddles and their ends with a learned potential, and not DFT (53 atoms): 20 s on one shared H100.", "rev-vdW-DF2 force constants of an adsorbate by finite differences in our DFT code (53 atoms): 477 s on 16 vCPUs (AMD EPYC)."]}